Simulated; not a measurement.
{"formula": "MgZn3S4", "space_group": "P-43m", "property": "band gap under pressure", "method": {"name": "r²SCAN, from cells of slightly less and more volume with the shape and atoms relaxed, at 0 K", "program": "dft", "known_error": "In our tests of r²SCAN on nine mostly stiff crystals without moments, the gap's dE/d ln V was on average 1.0 eV from the measured one and its dE/dP 7 meV per GPa, though a soft crystal's error per GPa can be many times that."}, "notes": ["The remaining notes are on the crystal's structure and ground state.", "The gap in r²SCAN is typically 20 to 30% too narrow, by our tests."], "values": {"gap_slope_with_pressure_meV_per_GPa": 62.1, "gap_slope_with_log_volume_eV": -4.54, "least_direct_gap_slope_with_log_volume_eV": -4.54, "hydrostatic_bulk_modulus_GPa": 73.2}, "structure": {"cell": {"a": 5.458}, "sites": [["Mg", "1a", 0, 0, 0], ["Zn", "3c", 0, 0.5, 0.5], ["S", "4e", 0.2562, 0.2562, 0.2562]], "relaxed_in": "r²SCAN", "starting_structure": "a calculated one from the Materials Project"}, "ground_state": {"method": "r²SCAN", "program": "dft", "energy_above_hull_meV_per_atom": 19, "band_gap_eV": 2.94, "magnetic_order": "none"}, "notes_on_the_results": {"notes": ["With 2% less and more volume (steps of 0.02 in ln V), and the shape and atoms relaxed, the pressure changes by +1.53 and −1.40 GPa, which is a bulk modulus of 73.2 GPa.", "The r²SCAN gap changes by +91 meV when squeezed and by −91 meV when stretched, so dE/d ln V is −4.54 eV and dE/dP is 62.1 meV per GPa.", "The gap stays direct, so the least direct gap has nearly the same slope."]}, "run_times": {"this_property": ["r²SCAN relaxation in a fixed cell, 3 runs (8 atoms, 256 k-points): from 13 s (1 step) to 15 s (2 steps) on 4 vCPUs (AMD EPYC), summing to 43 s.", "r²SCAN single point with band energies, 3 runs (8 atoms, 54 k-points, bands at 18 k-points): 8 s each on 4 vCPUs (AMD EPYC), summing to 24 s.", "Together these used 4.5 vCPU-minutes."]}}